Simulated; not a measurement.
{"formula": "C6H6N4S2", "space_group": "P2_1/c", "property": "band gap", "method": {"name": "HSE06, without phonons or spin–orbit coupling, but for the values that name the coupling", "program": "dft", "known_error": ""}, "notes": ["HSE06's band edges were sought on its k-mesh, at points where the ground state's bands lie at or near their edges, and where its own levels pointed to a narrower gap. So a place that symmetry doesn't fix is usually taken from those bands, and is only rough.", "Coordinates of k are in the reciprocal axes of the conventional cell."], "structure": {"cell": {"a": 5.102, "b": 11.245, "c": 8.08, "beta": 126.35}, "sites": [["C", "4e", 0.0394, 0.0069, 0.2843], ["C", "4e", 0.0604, 0.5307, 0.0953], ["C", "4e", 0.3455, 0.6701, 0.3301], ["H", "4e", 0.2133, 0.5581, 0.808], ["H", "4e", 0.3247, 0.204, 0.6134], ["H", "4e", 0.47, 0.1922, 0.4659], ["N", "4e", 0.281, 0.6233, 0.1609], ["N", "4e", 0.4453, 0.2404, 0.5624], ["S", "4e", 0.1425, 0.6034, 0.4204]], "relaxed_in": "r²SCAN+rVV10", "starting_structure": "a measured one from the Crystallography Open Database"}, "values": {"band_gap_eV": 3.62, "gap_type": "direct", "valence_top_at": "near k = (0.36, 0.03, −0.45)", "conduction_bottom_at": "near k = (0.36, 0.03, −0.45)", "least_direct_gap_eV": 3.62, "band_gap_with_spin_orbit_eV": 3.62}, "ground_state": {"method": "r²SCAN+rVV10", "program": "dft", "energy_above_hull_meV_per_atom": 170, "band_gap_eV": 2.89, "magnetic_order": "none"}, "notes_on_the_results": {"notes": ["Spin–orbit coupling doesn't change the gap in r²SCAN on this structure, and so is taken not to change HSE06's."]}, "run_times": {"this_property": ["HSE06 single point with band energies (36 atoms, 24 k-points, bands at 7 k-points): 25 s on 16 vCPUs (AMD EPYC).", "r²SCAN single point (36 atoms, 24 k-points): 13 s on 4 vCPUs (AMD EPYC).", "r²SCAN single point (36 atoms, 120 k-points): 10 s on 16 vCPUs (AMD EPYC).", "r²SCAN single point with band energies, 3 runs (36 atoms, 24 k-points): from 9 s (bands at 40 k-points) to 16 s (bands at 77 k-points) on 16 vCPUs (AMD EPYC), summing to 37 s.", "r²SCAN+SOC single point with band energies (36 atoms, 24 k-points, with a search for the band edges over many further k-points): 16 s on 16 vCPUs (AMD EPYC).", "Together these used 24 vCPU-minutes.", "Of these, the runs added for a study of the band edges with spin–orbit coupling (methods run: r²SCAN, r²SCAN+SOC) used 18 vCPU-minutes.", "A calculation may also rest on runs that weren't added for it."]}}